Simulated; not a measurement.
{"formula": "K2PtBr4", "space_group": "P4/mmm", "property": "electric field gradients and quadrupole couplings", "method": {"name": "r²SCAN+rVV10", "program": "dft", "known_error": "In our tests on 74 crystals, 83 quadrupole couplings of various elements lay typically 10% from the measured ones, and within 25% four times in five, though small ones can be far off."}, "notes": ["The gradients are for atoms at rest. Vzz is the tensor's principal value of largest size. A coupling is the size of eQVzz/h, for the isotope's tabulated quadrupole moment Q (Stone, IAEA, INDC(NDS)-0833, 2021).", "Spin–orbit coupling is left out, which can move the gradients at and beside Pt. In our tests it moved some heavy elements' by next to nothing, and Bi's in Bi₂Se₃ by over half.", "The remaining notes are on the crystal's structure and ground state.", "In our tests on compounds of Rh, Ir, Pd, Pt or Au with oxygen or a halogen, the gap in r²SCAN+rVV10 was typically 30 to 50% narrower than HSE06's, which may itself be too wide.", "With spin–orbit coupling a gap in r²SCAN+rVV10 is usually too narrow, so it needn't be nearer the real one than the gap without."], "caution": "Some of these results are doubtful; see the notes after them.", "structure": {"cell": {"a": 7.329, "c": 4.235}, "sites": [["K", "2e", 0, 0.5, 0.5], ["Pt", "1a", 0, 0, 0], ["Br", "4j", 0.2364, 0.2364, 0]], "relaxed_in": "r²SCAN+rVV10", "starting_structure": "a calculated one from the Materials Project"}, "values": {"sites": {"K": {"Vzz_1e21_V_per_m2": 0.35, "asymmetry": 0.8, "isotope": "39K", "quadrupole_coupling_size_MHz": 0.512, "highest_NQR_line_MHz": 0.282}, "Pt": {"Vzz_1e21_V_per_m2": null}, "Br": {"Vzz_1e21_V_per_m2": 39.6, "asymmetry": 0.09, "Vzz_axis": "at right angles to c (towards a neighbouring Pt)", "isotope": "79Br", "quadrupole_coupling_size_MHz": 296, "highest_NQR_line_MHz": 148}}}, "ground_state": {"method": "r²SCAN+rVV10", "program": "dft", "energy_above_hull_meV_per_atom": 36, "magnetic_order": "none"}, "notes_on_the_results": {"notes": ["In 10²¹ V/m², Vzz comes out as −19.0 (asymmetry 0.00) at Pt. That isn't given as a value, since it's what is left of large parts that cancel, on which our codes have disagreed.", "Among the atoms of Br, Vzz lies along 2 different directions.", "By Löwdin's projections, Br's p orbital along the axis of Vzz holds 1.59 electrons, and the two across it 1.95 each on average. These counts move charge from anions to cations, so they compare only between sites with like neighbours, and to about 0.03 electron. In our tests such counts followed large changes of a gradient, but not always those of about 10%.", "Where the asymmetry is near 1, Vzz's sign and axis say little."]}, "run_times": {"this_property": ["r²SCAN+rVV10 single point with electric field gradients (7 atoms, 160 k-points): 8 s on 4 vCPUs (AMD EPYC).", "r²SCAN+rVV10 single point (7 atoms, 160 k-points): 12 s on 4 vCPUs (AMD EPYC).", "Together these used 80 vCPU-seconds."]}}